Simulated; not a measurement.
{"formula": "Cr2O3", "space_group": "R-3c", "property": "the electronic and static permittivities, Born charges and optical vibrations at Γ", "method": {"name": "the dielectric response, starting from the crystal as relaxed in PBE0", "program": "our DFT code", "run_in": "PBE0", "as_run": ["Our DFT code calculated the response to a field and the vibrations at Γ by perturbation theory in PBE0, for the relaxed crystal, in its magnetic order. The force constants come from a coarser k-mesh than usual, on which soft polar vibrations come out too soft."], "by_quantity": ["birefringence: PBE0, of the electrons alone, at long wavelengths; in size", "refractive index: PBE0, of the electrons alone, at long wavelengths"], "in_general": "Perturbation theory gives the electronic permittivity and, except in most magnets, the Born charges. Where it can't take the ground state's functional, another stands in. Harmonic vibrations give the ions' part. Against measurements, r²SCAN's electronic permittivity was typically 5% off (HSE06's 2%), at worst 31% high or 66% low, and the top frequency 3%. Across 120 crystals, r²SCAN's static permittivity was typically 4% off below 20, and 21% above. Our DFT code gives the electrons' response and force constants. A repeat uses VASP. Our own scripts take slopes where runs give only forces or Berry phases, impose symmetry and sum rules, find the modes, and apply Gonze and Lee's formulas."}, "notes": ["Our DFT code calculated the response to a field and the vibrations at Γ by perturbation theory in PBE0, for the relaxed crystal, in its magnetic order. The force constants come from a coarser k-mesh than usual, on which soft polar vibrations come out too soft."], "structure": {"cell": {"a": 4.95, "c": 13.586}, "sites": [["Cr", "12c", 0, 0, 0.1527], ["O", "18e", 0.3053, 0, 0.25]], "relaxed_in": "PBE0", "starting_structure": "a measured one from the Crystallography Open Database"}, "values": {"electronic_permittivity": 5.21, "static_permittivity": 10.2, "refractive_index": 2.282, "birefringence": 0.039, "lowest_optical_vibration_at_Γ_in_cm⁻¹": 265, "highest_vibration_at_Γ_without_the_longitudinal_shift_in_cm⁻¹": 702, "highest_vibration_at_Γ_with_the_longitudinal_shift_in_cm⁻¹": 756}, "notes_on_the_results": {"notes": ["Electronic permittivity ε∞, with the ions held: 5.15 in the plane of a and b and 5.33 along c, with a mean of 5.21. Well below the gap and above the vibrations, the mean gives a refractive index of 2.282, and the birefringence is 0.039, with the higher index for a field along c.", "Born charges in e, as means over directions: Cr +3.23, O −2.15 (principal values −2.90, −2.43 and −1.14).", "Static permittivity, with the ions free and the cell held: 9.68 in the plane of a and b and 11.3 along c, with a mean of 10.2. Of the 5.02 that the ions add to the mean, 2.52 comes from the vibration at 536 cm⁻¹ (kinetic energy 77% O and 23% Cr), 1.54 from that at 529 cm⁻¹ (83% O and 17% Cr) and 0.46 from that at 419 cm⁻¹ (86% O and 14% Cr). The polar vibrations' mean frequency, weighted by what each adds and taken over inverse squares, is 524 cm⁻¹.", "Optical vibrations at Γ, without the longitudinal shift, run from 265 to 702 cm⁻¹, and number 27. The lowest one's kinetic energy is 97% Cr, and the highest one's 100% O. With the field that a long polar wave brings, the highest frequency in any direction is 756 cm⁻¹, and that vibration's kinetic energy is 71% O and 29% Cr."]}, "run_times": {"this_calculation": ["Our DFT code, PBE0 DFPT Γ-point phonons with their ground state (10 atoms, 50 k-points, spin-polarised): 7.3 min on 16 vCPUs (Intel Xeon).", "Our DFT code, PBE0 single point (10 atoms, 4×4×4 k-mesh, spin-polarised): 30 s on 16 vCPUs (Intel Xeon).", "Our DFT code, PBE0 DFPT permittivity and Born charges with their ground state (10 atoms, 4×4×4 k-mesh, spin-polarised): 6.5 min on 16 vCPUs (Intel Xeon).", "Together these used 3.8 vCPU-hours."]}}